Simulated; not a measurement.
{"formula": "Y6CTe2", "space_group": "P2_1/c", "property": "electric field gradients and quadrupole couplings", "method": {"name": "r²SCAN+rVV10", "program": "dft", "known_error": "In our tests on 74 crystals, none a known magnet or with a U, 83 quadrupole couplings lay typically 10% from the measured ones, but small ones can be far off, and in four salts with nearly degenerate d orbitals Fe's Mössbauer splittings were mostly 1.6 to 3 times too large."}, "notes": ["The gradients are for atoms at rest. Vzz is the tensor's principal value of largest size. A site's number counts its element's sites in the structure's order.", "Spin–orbit coupling is left out, which can move the gradients at and beside Te. In our tests it moved some heavy elements' by next to nothing, and Bi's in Bi₂Se₃ by over half.", "The gradients are those of the magnetic state, whose order, uneven filling of the orbitals or slight distortion can give a site a gradient or an asymmetry that the structure's symmetry forbids. Where it makes a site's atoms differ, the largest is given."], "caution": "Some of these results are doubtful; see the notes after them.", "structure": {"cell": {"a": 6.47, "b": 7.581, "c": 11.437, "beta": 121.69}, "sites": [["Y", "4e", 0.1215, 0.0221, 0.2459], ["Y", "4e", 0.1829, 0.7035, 0.0436], ["Y", "4e", 0.3657, 0.171, 0.0376], ["C", "2a", 0, 0, 0], ["Te", "4e", 0.3282, 0.1128, 0.7501]], "relaxed_in": "r²SCAN+rVV10", "starting_structure": "a calculated one from the Alexandria database"}, "values": {"sites": {"Y1": {"Vzz_1e21_V_per_m2": -9.53, "asymmetry": 0.75}, "Y2": {"Vzz_1e21_V_per_m2": -9.7, "asymmetry": 0.8}, "Y3": {"Vzz_1e21_V_per_m2": -7.56, "asymmetry": 0.39}, "C": {"Vzz_1e21_V_per_m2": -0.69, "asymmetry": 0.76, "Vzz_axis": "at 16° to its shortest bond (to Y)"}, "Te": {"Vzz_1e21_V_per_m2": -6.73, "asymmetry": 0.02}}}, "ground_state": {"method": "r²SCAN+rVV10", "program": "dft", "energy_above_hull_meV_per_atom": 50, "magnetic_order": "ferromagnetic", "kind_of_order_is_decided_in_this_method": false}, "notes_on_the_results": {"notes": ["By Löwdin's projections, C's p orbital along the axis of Vzz holds 1.19 electrons, and the two across it 1.14 each on average. These counts move charge from anions to cations, so they compare only between sites with like neighbours, and to about 0.03 electron. In our tests an imbalance of under 0.2 electron followed the gradient poorly.", "At Y1, Y2, Y3 and Te, a coarser mesh of k-points may change the gradient by up to a quarter, or by 0.04 × 10²¹ V/m² where it is small.", "The remaining notes are on the crystal's structure and ground state.", "The magnetic order is undecided, since the lowest states are too close to rank with confidence. DFT often gives a metal weak moments that the real one lacks, so this one's may not be real."]}, "run_times": {"this_property": ["r²SCAN+rVV10 single point with electric field gradients, 2 runs (18 atoms, spin-polarised): 2.1 min (420 k-points) and 3.0 min (200 k-points) on 16 vCPUs.", "r²SCAN+rVV10 single point (18 atoms, 200 k-points, spin-polarised): 3.5 min on 16 vCPUs (Intel Xeon).", "Together these used 2.3 vCPU-hours."]}}